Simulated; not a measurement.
{"formula": "TaNb2Zn", "space_group": "P4mm", "property": "optical response and colour of a metal", "method": {"name": "r²SCAN", "program": "dft", "known_error": "In our tests on 21 metals, its reflectance near 633 nm missed the measured one by 4 percentage points in the median, but by 19 to 28 in copper, TiN and AuAl₂, and in an earlier test by 38 in VN."}, "notes": ["The spectrum is that of independent particles, without local fields or spin–orbit coupling. The free electrons' damping isn't calculated, but taken as 0.1 eV. The transitions between bands are smeared by 0.1 eV, and their lifetimes, which would smooth peaks and dips, are left out.", "A reflectance is a flat surface's at normal incidence, and the colour is that of its mirror reflection in daylight. They and ε are means over polarisations. The film is free-standing and has that mean ε, and the sunlight is AM1.5G. The sphere is far smaller than the wavelength, and a value for a range is a mean over photon energy.", "The lowest plasmon is taken as the first energy at which ε₁ rises through zero with an ε₂ under 2, or under 5 if that zero is sharp. The strongest peak of energy loss can lie far higher. Over 8 eV ε₁ often grazes zero, so the plasmon can be many eV wide, and another zero could have counted. Its energy hasn't been tested against measurement."], "structure": {"cell": {"a": 3.36, "c": 6.018}, "sites": [["Ta", "1a", 0, 0, 0], ["Nb", "1a", 0, 0, 0.4937], ["Nb", "1b", 0.5, 0.5, 0.7463], ["Zn", "1b", 0.5, 0.5, 0.2451]], "relaxed_in": "r²SCAN", "starting_structure": "a calculated one from the Alexandria database"}, "values": {"unscreened_plasma_energy_of_free_electrons_eV": 5.0, "least_unscreened_plasma_energy_over_polarisations_eV": 4.68, "polarisation_of_plasmon_and_onset": "none, as they are those of the mean ε", "lowest_plasmon_eV": 19.72, "interband_onset_eV": null, "reflectance_percent": {"450 nm": 54, "550 nm": 59, "633 nm": 62, "650 nm": 62}, "permittivity_at_633_nm": {"ε1": -4.7, "ε2": 28}, "interband_ε2": {"0.5 eV": 53, "0.75 eV": 43, "1 eV": 46, "1.25 eV": 43, "1.5 eV": 37, "2 eV": 26, "3 eV": 22, "5 eV": 13}, "plasmonic_quality_−ε1/ε2_at_633_nm": 0.17, "colour_CIELAB": {"L*": 81, "a*": 1, "b*": 4, "C*": 4}, "sunlight_absorbed_by_an_opaque_piece_percent": 37, "daylight_through_a_10_nm_film_percent": 18, "width_of_hyperbolic_range_eV": 0.0, "absorption_of_a_small_sphere_in_water_um2_per_um3": {"400 to 700 nm": 12, "700 to 1350 nm": 3.7}, "mean_interband_ε2_from_800_to_2500_nm": 43}, "ground_state": {"method": "r²SCAN", "program": "dft", "energy_above_hull_meV_per_atom": 70, "magnetic_order": "none"}, "notes_on_the_results": {"notes": ["The free electrons' plasma energy is 5.00 eV (5.1 across c and 4.7 along c). The mean ε₁ first rises through zero at 0.91 eV, but with an ε₂ of 49 that is too damped to count as a plasmon. The lowest zero that is sharp, or has little loss, is the plasmon at 19.72 eV.", "The mean ε₂ of the transitions between bands is already over 1 at 0.3 eV, the lowest energy that is looked at, so no onset is given. A clear window, in which it stays under 1 just above the plasmon, is looked for only where the plasmon lies under 5 eV.", "At 633 nm, depending on the polarisation, it reflects 60% across c and 66% along c, a contrast of 6 points.", "The absorption of a small sphere of it in water has no strong, clear peak between 0.5 and 5 eV, but rises to 42 μm² per μm³ by 5 eV. The sphere's plasmon needs ε₁ near −3.5 and a small ε₂.", "From 0.86 eV to 1.62 eV, ε₁ is negative for one polarisation and positive for another, and that is the widest of several such stretches. But to count as hyperbolic it has to be larger in size than ε₂ in both, and no such range is 0.05 eV wide. Within that stretch it comes nearest at 1.44 eV, where ε is −5.6 + 38i across c and 5.7 + 42i along c."]}, "run_times": {"this_property": ["r²SCAN single point with independent-particle optics (4 atoms, 810 k-points, 405-point k-mesh for the optics, 62 bands, k·p interpolation between the k-points): 34 s on 4 vCPUs (Intel Xeon)."]}}